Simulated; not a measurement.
{"formula": "CaAgIn3", "space_group": "P2_1/m", "property": "orbital make-up of the electronic states", "method": {"name": "r²SCAN, with Löwdin's projections of the states", "program": "our DFT code", "known_error": "In our tests on 61 crystals, our DFT code and VASP agreed within 0.05 eV on a centre and 1 point on a share nine times in ten, but another choice of orbitals often changes a share by 10 to 60% of itself, and typically moves a centre by 0.1 eV, or by 0.3 for an early metal's d and 0.7 for a metal's p."}, "notes": ["Our DFT code projects the states on free atoms' orbitals, made orthogonal by Löwdin's method, and our own script averages over energy, so counts and shares are approximate.", "A shell's centre is the mean energy of the middle 80% of its filled states, over all its element's atoms, and its marks are the means around their 10% and 90% points. Its count includes its share of the bonds, so a formally empty shell has one too.", "Energies are from the Fermi level, and states are counted down to −12 eV, or −17 for In 5s and In 5p. A shell may have gaps between its marks, so its centre is a mean and needn't be a level. Weight in a distant band can pull a mark far out, and the centre too.", "Densities of states are of both spins, and are converged to about 5%, except beside narrow peaks and in dips. Those at the Fermi level are averaged over about 0.1 eV, so beside a steep edge they take in its tail.", "The rest of the states lies in shells that aren't named, such as most elements' outer s, or in no orbital, as between the atoms. Most metals' empty p shells aren't projected on, so their neighbours' counts and shares take in part of that weight.", "The empty d shell of Ca is projected on for the shares, and not for the counts.", "The d shell of Ca is wide enough to take in part of the neighbours' states, so its weight at the Fermi level can be too high.", "These states are calculated without spin–orbit coupling, which would split In 5p."], "structure": {"cell": {"a": 7.394, "b": 4.561, "c": 7.65, "beta": 105.34}, "sites": [["Ca", "2e", 0.2023, 0.25, 0.1812], ["Ag", "2e", 0.4679, 0.25, 0.7452], ["In", "2e", 0.0721, 0.25, 0.672], ["In", "2e", 0.6688, 0.25, 0.4801], ["In", "2e", 0.7022, 0.25, 0.0959]], "relaxed_in": "r²SCAN", "starting_structure": "a calculated one from the Alexandria database"}, "values": {"filled_shells": {"Ag 4d": {"electrons_per_atom": 9.7, "centre_eV": -5.5, "lower_mark_eV": -6.2, "upper_mark_eV": -4.6}, "In 5s": {"electrons_per_atom": 1.3, "centre_eV": -5.48, "lower_mark_eV": -8.5, "upper_mark_eV": -1.6}, "In 5p": {"electrons_per_atom": 2.3, "centre_eV": -2.89, "lower_mark_eV": -7.0, "upper_mark_eV": -0.6}}, "states_at_the_fermi_level_per_eV_per_atom": 0.32, "mean_states_per_eV_per_atom_in_ranges_from_the_fermi_level": {"−1.5 to 0 eV": 0.41, "−0.3 to 0 eV": 0.34, "0 to 0.3 eV": 0.32, "0 to 1.5 eV": 0.37}, "shares_at_the_fermi_level_percent": {"In 5p": 58, "Ca 3d": 20, "In 5s": 12, "Ag 4d": 3, "the rest": 7}, "states_at_the_fermi_level_per_eV_per_atom_of_its_element": {"Ca 3d": 0.33, "Ag 4d": 0.042, "In 5s": 0.067, "In 5p": 0.31}}, "ground_state": {"method": "r²SCAN", "program": "our DFT code", "energy_above_hull_meV_per_atom": 52, "magnetic_order": "none"}, "notes_on_the_results": {"notes": ["Within 1.5 eV of the Fermi level the density of states, per eV and atom and averaged over about 0.1 eV, is highest (0.61) at the upper end of that range. Within 1.5 eV of the Fermi level it is lowest (0.25) at +0.60 eV."]}, "run_times": {"this_property": ["Our DFT code, r²SCAN single point with density of states, 2 runs (10 atoms, 200 k-points, 1,215-point k-mesh for the density of states): 29 to 64 s each on 16 vCPUs.", "Of these, the runs added for the analysis of the shells (methods run: r²SCAN) used 17 vCPU-minutes.", "Of these, the runs added for the analysis of the Fermi level (methods run: r²SCAN) used 7.7 vCPU-minutes.", "A calculation may also rest on runs that weren't added for it."]}}